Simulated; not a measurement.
{"formula": "InIBr2", "space_group": "P-1", "property": "orbital make-up of the electronic states", "method": {"name": "r²SCAN+rVV10, with Löwdin's projections of the states", "program": "our DFT code", "known_error": "In our tests on 61 crystals, our DFT code and VASP agreed within 0.05 eV on a centre and 1 point on a share nine times in ten, but another choice of orbitals often changes a share by 10 to 60% of itself, and typically moves a centre by 0.1 eV, or by 0.3 for an early metal's d and 0.7 for a metal's p."}, "notes": ["Our DFT code projects the states on free atoms' orbitals, made orthogonal by Löwdin's method, and our own script averages over energy, so counts and shares are approximate.", "A shell's centre is the mean energy of the middle 80% of its filled states, over all its element's atoms, and its marks are the means around their 10% and 90% points. Its count includes its share of the bonds, so a formally empty shell has one too.", "Energies are from the valence-band top, and states are counted down to −17 eV. A shell may have gaps between its marks, so its centre is a mean and needn't be a level. Weight in a distant band can pull a mark far out, and the centre too.", "The shares of the highest filled and the lowest empty state are means over any states that are degenerate with them. Those within 0.3 eV can differ, since a flatter band nearby can outweigh that state.", "The rest of the states lies in shells that aren't named, such as most elements' outer s, or in no orbital, as between the atoms.", "These states are calculated without spin–orbit coupling, which would split Br 4p, I 5p and In 5p.", "The remaining notes are on the crystal's structure and ground state.", "The gap of a halide in r²SCAN+rVV10 is typically 25 to 35% too narrow, by our tests."], "values": {"filled_shells": {"In 5s": {"electrons_per_atom": 1.0, "centre_eV": -5.63, "lower_mark_eV": -12.2, "upper_mark_eV": -4.4}, "In 5p": {"electrons_per_atom": 1.5, "centre_eV": null, "lower_mark_eV": null, "upper_mark_eV": -1.9}, "I 5p": {"electrons_per_atom": 5.1, "centre_eV": -1.25, "lower_mark_eV": -3.5, "upper_mark_eV": -0.3}, "Br 4p": {"electrons_per_atom": 5.3, "centre_eV": -1.89, "lower_mark_eV": -4.0, "upper_mark_eV": -0.7}}, "shares_within_0.3_eV_of_the_valence_band_top_percent": {"I 5p": 75, "Br 4p": 23, "In 5p": 1, "the rest": 1}, "shares_within_0.3_eV_of_the_conduction_band_bottom_percent": {"In 5s": 48, "Br 4p": 24, "I 5p": 22, "In 5p": 1, "the rest": 6}, "shares_of_the_highest_filled_state_percent": {"I 5p": 71, "Br 4p": 28, "the rest": 1}, "shares_of_the_lowest_empty_state_percent": {"In 5s": 48, "I 5p": 23, "Br 4p": 22, "In 5p": 1, "the rest": 6}}, "structure": {"cell": {"a": 6.757, "b": 6.998, "c": 7.004, "alpha": 70.41, "beta": 80.72, "gamma": 61.14}, "sites": [["In", "2i", 0.1677, 0.1655, -0.0024], ["I", "2i", 0.169, 0.4121, 0.255], ["Br", "2i", 0.1486, 0.9341, 0.7651], ["Br", "2i", 0.493, 0.7785, 0.2369]], "relaxed_in": "r²SCAN+rVV10", "starting_structure": "a calculated one from the Alexandria database"}, "ground_state": {"method": "r²SCAN+rVV10", "program": "our DFT code", "energy_above_hull_meV_per_atom": 5, "magnetic_order": "none"}, "notes_on_the_results": {"notes": ["Part of In 5p lies far down, among the s bands, which pull its lower mark down to −14.4 eV, and can pull its centre too, which comes out at −5.92 eV, so neither is given as a value."]}, "run_times": {"this_property": ["Our DFT code, r²SCAN+rVV10 single point with density of states (8 atoms, 100 k-points, 900-point k-mesh for the density of states): 62 s on 16 vCPUs (Intel Xeon)."]}}